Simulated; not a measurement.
{"formula": "Li3Rh2PuS6", "space_group": "C2/m", "property": "electric field gradients and quadrupole couplings", "method": {"name": "r²SCAN", "program": "dft", "known_error": "In our tests on 74 crystals, none a known magnet or with a U, 83 quadrupole couplings lay typically 10% from the measured ones, but small ones can be far off, and in four salts with nearly degenerate d orbitals Fe's Mössbauer splittings were mostly 1.6 to 3 times too large."}, "notes": ["The gradients are for atoms at rest. Vzz is the tensor's principal value of largest size. A coupling is the size of eQVzz/h, for the isotope's tabulated quadrupole moment Q (Stone, IAEA, INDC(NDS)-0833, 2021). A site's number counts its element's sites in the structure's order.", "Spin–orbit coupling is left out, which can move the gradients at and beside Pu. In our tests it moved some heavy elements' by next to nothing, and Bi's in Bi₂Se₃ by over half.", "The gradients are those of the magnetic state, whose order, uneven filling of the orbitals or slight distortion can give a site a gradient or an asymmetry that the structure's symmetry forbids. Where it makes a site's atoms differ, the largest is given. An NQR line leaves out the hyperfine field of that order, which would split it.", "The remaining notes are on the crystal's structure and ground state.", "A partly filled 5f shell has several states in r²SCAN, and a calculation can end in one that is up to 0.1 eV per atom above the lowest, with another gap and another ranking of the magnetic orders.", "r²SCAN puts the filled 5f levels of plutonium too high and the empty ones too low, so the real gap may be much wider than r²SCAN's.", "The ground state's two gaps alone don't show whether spin–orbit coupling has inverted the bands.", "With spin–orbit coupling a gap in r²SCAN is usually too narrow, unless the bands are inverted, so it needn't be nearer the real one than the gap without.", "r²SCAN can choose the wrong magnetic order, or give one to a crystal that really has none."], "caution": "The crystal's structure or ground state is in some doubt; see the notes after the results.", "structure": {"cell": {"a": 6.184, "b": 10.701, "c": 6.534, "beta": 108.39}, "sites": [["Li", "2a", 0, 0, 0], ["Li", "4g", 0, 0.3351, 0], ["Rh", "4h", 0, 0.1668, 0.5], ["Pu", "2d", 0, 0.5, 0.5], ["S", "4i", 0.2066, 0, 0.7347], ["S", "8j", 0.237, 0.1866, 0.2688]], "relaxed_in": "r²SCAN", "starting_structure": "a calculated one from the Alexandria database"}, "values": {"sites": {"Li1": {"Vzz_1e21_V_per_m2": -0.193, "asymmetry": 0.06, "Vzz_axis": "towards a neighbouring S", "isotope": "7Li", "quadrupole_coupling_size_MHz": 0.187, "highest_NQR_line_MHz": 0.093}, "Li2": {"Vzz_1e21_V_per_m2": 0.095, "asymmetry": 0.69, "Vzz_axis": "towards a neighbouring S", "isotope": "7Li", "quadrupole_coupling_size_MHz": 0.092, "highest_NQR_line_MHz": 0.049}, "Rh": {"Vzz_1e21_V_per_m2": 0.37, "asymmetry": 0.18}, "Pu": {"Vzz_1e21_V_per_m2": null}, "S1": {"Vzz_1e21_V_per_m2": -10.5, "asymmetry": 0.2, "isotope": "33S", "quadrupole_coupling_size_MHz": 17.7, "highest_NQR_line_MHz": 8.89}, "S2": {"Vzz_1e21_V_per_m2": -11.1, "asymmetry": 0.24, "isotope": "33S", "quadrupole_coupling_size_MHz": 18.6, "highest_NQR_line_MHz": 9.39}}}, "ground_state": {"method": "r²SCAN", "program": "dft", "energy_above_hull_meV_per_atom": 32, "magnetic_order": "antiferromagnetic"}, "notes_on_the_results": {"notes": ["In 10²¹ V/m², Vzz comes out as +21.6 (asymmetry 0.20) at Pu. That isn't given as a value, since the f shell may be partly filled, and this calculation can't be relied on for which of its orbitals are filled.", "The remaining notes are on the crystal's structure and ground state.", "The ground state's moments on plutonium are the spins alone, without the orbital moments that spin–orbit coupling brings. The real moments on plutonium, and their order, may be quite different, or they may vanish."]}, "run_times": {"this_property": ["r²SCAN single point with electric field gradients (24 atoms, 96 k-points, spin-polarised): 57 s on 16 vCPUs (Intel Xeon)."]}}